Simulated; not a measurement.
{"formula": "La2Fe2O3S2", "space_group": "I4/mmm", "property": "phonon spectrum", "method": {"name": "harmonic phonons by finite displacements in r²SCAN", "program": "The DFT code for the forces and phonopy 4.13 for the interpolation, with our own scripts for the force constants and sums", "known_error": "In our tests of r²SCAN on magnetic insulators, mostly with a U, the highest optical frequency at Γ, without any longitudinal shift, was typically 1% from the measured one and at worst 35% (17 crystals), and the entropy, which lacks the spins' part, up to 22% too low (4)."}, "notes": ["The force constants are from frozen waves at 8 distinct wavevectors, on a superlattice that is at least 11 Å across.", "In its magnetic state the force constants repeat in a cell 2 times the primitive one, in which modes are counted.", "The LO–TO splitting is from Born charges and ε∞ found by perturbation theory with PBEsol+U, on the crystal as relaxed in PBEsol+U, with a U of 3.5 eV on Fe, so the longitudinal modes and the highest frequency are less sure than the rest.", "The modes are counted in a larger cell than the crystal's primitive one, and each wave holds several of the crystal's own. So Γ, the zone's boundary and a wave that doubles the cell are here the larger cell's, and no frequency counts as the crystal's value at one of those.", "The sums over the modes are given whether or not the crystal survives to each temperature, and leave out anharmonicity, thermal expansion and the spins' part.", "An instability between the calculated wavevectors could be missed, as could a weak one to a uniform strain.", "The Debye temperature is that of a Debye spectrum with the same mean frequency, and can lie far from the usual one, which rests on the sound waves.", "The dispersion's lines are in the reciprocal axes of the conventional cell, and run from Γ up to the wave that doubles the cell in which modes are counted, so each point also has the modes that are folded onto it. A point with * is interpolated, which is least sure for the lowest branches, and can make a real mode imaginary. At ζ = 0 the longitudinal modes have their shift for that direction. The moments make some equivalent directions unlike. Each line is only one of those, and its indices don't say which.", "Wavevectors q are in the reciprocal axes of the conventional cell.", "The remaining notes are on the crystal's structure and ground state.", "r²SCAN can choose the wrong magnetic order, or give one to a crystal that really has none.", "r²SCAN puts the magnetic metals Cr, Fe and Co too low in energy beside many of their compounds, so this crystal's energy above the hull may be too high."], "caution": "The crystal's structure or ground state is in some doubt; see the notes after the results.", "structure": {"cell": {"a": 4.027, "c": 18.016}, "sites": [["La", "4e", 0, 0, 0.1809], ["Fe", "4c", 0, 0.5, 0], ["O", "2a", 0, 0, 0], ["O", "4d", 0, 0.5, 0.25], ["S", "4e", 0, 0, 0.408]], "relaxed_in": "r²SCAN", "starting_structure": "a calculated one from the Open Quantum Materials Database"}, "values": {"has_imaginary_modes": false, "highest_frequency_cm-1": 551, "dispersion_in_the_larger_cell_cm-1": {"(ζ, 0, 0)": {"ζ = 0": [0, 0, 0, 67, 68, 74, 86, 94, 113, 113, 118, 118, 119, 119, 120, 127, 139, 155, 155, 176, 176, 178, 188, 191, 195, 198, 199, 201, 203, 207, 208, 213, 224, 224, 252, 268, 283, 283, 286, 298, 299, 308, 309, 322, 387, 443, 445, 445, 451, 471, 474, 526, 539, 540], "ζ = 1/2*": [55, 55, 90, 91, 93, 93, 100, 100, 100, 101, 108, 108, 114, 117, 133, 133, 147, 162, 166, 170, 170, 171, 185, 185, 187, 188, 194, 196, 208, 208, 209, 211, 242, 259, 260, 260, 261, 262, 341, 341, 342, 342, 382, 382, 383, 383, 435, 469, 477, 477, 477, 481, 485, 503], "ζ = 1": [40, 40, 53, 53, 69, 77, 85, 94, 113, 113, 119, 119, 119, 119, 120, 127, 139, 139, 155, 175, 175, 177, 179, 189, 191, 199, 199, 199, 201, 203, 208, 213, 224, 253, 268, 274, 283, 283, 284, 298, 299, 308, 309, 309, 322, 443, 443, 445, 445, 471, 471, 539, 540, 551]}, "(ζ, ζ, 0)": {"ζ = 0": [0, 0, 0, 67, 68, 74, 86, 94, 113, 113, 118, 118, 119, 119, 120, 127, 139, 155, 155, 176, 176, 179, 187, 191, 195, 198, 199, 201, 203, 207, 208, 213, 224, 224, 252, 268, 283, 283, 286, 298, 299, 308, 309, 322, 387, 443, 445, 445, 451, 471, 474, 526, 539, 540], "ζ = 1/4*": [51, 74, 79, 80, 85, 86, 86, 94, 97, 105, 108, 110, 113, 128, 133, 146, 151, 156, 164, 166, 166, 174, 185, 188, 189, 191, 193, 201, 202, 207, 213, 223, 242, 246, 251, 252, 253, 267, 292, 292, 310, 310, 371, 379, 380, 380, 445, 458, 467, 490, 490, 509, 509, 515], "ζ = 1/2": [40, 40, 53, 53, 69, 77, 85, 94, 113, 113, 119, 119, 119, 119, 120, 127, 139, 139, 155, 175, 175, 177, 179, 189, 191, 199, 199, 199, 201, 203, 208, 213, 224, 253, 268, 274, 283, 283, 284, 298, 299, 308, 309, 309, 322, 443, 443, 445, 445, 471, 471, 539, 540, 551]}, "(0, 0, ζ)": {"ζ = 0": [0, 0, 0, 67, 67, 86, 94, 100, 113, 113, 118, 118, 119, 119, 120, 127, 139, 139, 155, 176, 176, 177, 179, 191, 195, 198, 198, 199, 201, 203, 208, 213, 224, 247, 268, 279, 283, 283, 286, 298, 299, 308, 309, 309, 322, 443, 443, 445, 445, 471, 471, 539, 540, 541], "ζ = 1/2*": [24, 24, 40, 62, 62, 85, 93, 94, 113, 113, 118, 118, 119, 120, 120, 126, 139, 139, 155, 176, 176, 178, 178, 192, 192, 198, 198, 198, 202, 202, 211, 211, 224, 250, 268, 277, 283, 283, 285, 299, 299, 308, 309, 309, 322, 443, 443, 445, 445, 471, 471, 539, 539, 546], "ζ = 1": [40, 40, 53, 53, 69, 77, 85, 94, 113, 113, 119, 119, 119, 119, 120, 127, 139, 139, 155, 175, 175, 177, 179, 189, 191, 199, 199, 199, 201, 203, 208, 213, 224, 253, 268, 274, 283, 283, 284, 298, 299, 308, 309, 309, 322, 443, 443, 445, 445, 471, 471, 539, 540, 551]}}, "density_of_states": {"bin_width_cm-1": 40, "percent_of_modes": [0, 6, 18, 11, 17, 9, 8, 7, 4, 3, 3, 6, 6, 2]}, "mean_frequency_cm-1": 234, "mean_frequency_by_element_cm-1": {"La": 135, "Fe": 156, "O": 372, "S": 206}, "debye_temperature_of_the_mean_frequency_K": 449, "widest_gap_cm-1": 0, "zero_point_energy_meV_per_atom": 43.6, "vibrational_free_energy_meV_per_atom": {"50 K": 43, "100 K": 40, "200 K": 26, "298 K": 2, "600 K": -113, "1000 K": -324}, "vibrational_entropy_J_per_K_mol_atoms": {"50 K": 2.4, "100 K": 8.4, "200 K": 19.5, "298 K": 27.8, "600 K": 44.0, "1000 K": 56.5}, "isochoric_heat_capacity_J_per_K_mol_atoms": {"50 K": 5.2, "100 K": 12.4, "200 K": 19.3, "298 K": 22.0, "600 K": 24.1, "1000 K": 24.6}, "isochoric_specific_heat_at_298_K_J_per_g_K": 0.394, "mean_on_site_force_constant_N_per_m": {"La": 186, "Fe": 100, "O": 143, "S": 87}, "rms_displacement_along_one_axis_at_298_K_Å": {"La": 0.075, "Fe": 0.099, "O": 0.098, "S": 0.093}, "rms_displacement_along_one_axis_at_0_K_Å": {"La": 0.033, "Fe": 0.049, "O": 0.06, "S": 0.054}, "rms_displacement_by_axis_at_298_K_Å": {"La": {"c": 0.083, "perpendicular to c": 0.071}, "Fe": {"c": 0.117, "perpendicular to c": 0.089}, "O": {"c": 0.132, "perpendicular to c": 0.075}, "S": {"c": 0.085, "perpendicular to c": 0.097}}}, "ground_state": {"method": "r²SCAN", "program": "dft", "energy_above_hull_meV_per_atom": 30, "magnetic_order": "antiferromagnetic"}, "notes_on_the_results": {"notes": ["At Γ the optical modes are at 67 (×2), 74, 86, 95, 113, 113, 118 (×2), 119, 119, 120, 127, 139, 139, 155, 176 (×2), 177, 179, 191, 195, 198, 198, 199, 201, 203, 207, 208, 213, 224, 252, 268, 283, 283, 286, 298, 299, 308, 309 (×2), 322, 443 (×2), 445 (×2), 471 (×2), 474, 539 and 540 cm⁻¹. That is without the field of a longitudinal wave, with which the highest is 541 cm⁻¹.", "On the zone's boundary, where a wave doubles the cell, the lowest mode at each point is 40 cm⁻¹ at q = (0, 0, 1), 51 cm⁻¹ at q = (1/4, 1/4, 0), 56 cm⁻¹ at q = (1/2, 0, 1/2), 61 cm⁻¹ at q = (1/4, 1/4, 1/2) and 72 cm⁻¹ at q = (1/4, 1/4, 1). The softest has 89% of its kinetic energy on La, and moves the atoms mostly perpendicular to c.", "The spectrum has no gap wider than 6 cm⁻¹.", "The forces are those of its calculated antiferromagnetic order at 0 K.", "The remaining notes are on the crystal's structure and ground state.", "Without a U, the gap in r²SCAN of a compound with moments on an open d shell can be several times too narrow."]}, "run_times": {"this_property": ["r²SCAN single point, 147 runs (spin-polarised): from 80 s (36 atoms, 96 k-points) to 7.5 min (72 atoms, 48 k-points) on 16 vCPUs, summing to 8.4 h.", "PBEsol+U single point, 2 runs (36 atoms, 18 k-points, spin-polarised): 22 to 30 s each on 4 vCPUs (AMD EPYC).", "PBEsol+U single point (36 atoms, 75 k-points, spin-polarised): 29 s on 16 vCPUs (AMD EPYC).", "PBEsol+U search for the lowest filling of the orbitals (36 atoms, 9 k-points, spin-polarised, light settings): 2.4 min on 4 vCPUs (AMD EPYC).", "PBEsol+U relaxation (36 atoms, 18 k-points, spin-polarised, 6 steps): 28 s on 16 vCPUs (AMD EPYC).", "PBEsol+U single point with band energies, 3 runs (36 atoms, 75 k-points, spin-polarised): from 33 s (bands at 10 k-points) to 71 s (bands at 60 k-points) on 16 vCPUs (AMD EPYC), summing to 2.6 min.", "PBEsol+U DFPT permittivity and Born charges with their ground state (36 atoms, 32 k-points, 128-point k-mesh for the field's response in a reduced basis, spin-polarised): 9.4 min on 32 vCPUs (AMD EPYC).", "phonopy, phonon spectrum and thermal properties from given force constants (18 atoms): 4 s on 4 vCPUs (AMD EPYC).", "phonopy, phonon density of states from given force constants (18 atoms): 2 s on 4 vCPUs (AMD EPYC).", "phonopy, phonon dispersion from given force constants (18 atoms): 1 s on 4 vCPUs (AMD EPYC).", "Together these used 140 vCPU-hours."]}}